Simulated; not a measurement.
{"formula": "CrRhGeO6", "space_group": "P4_2nm", "property": "magnetocrystalline anisotropy and orbital moments", "method": {"name": "r²SCAN with spin–orbit coupling, by second variation with a local stand-in for r²SCAN's exchange–correlation kernel in the spins' response", "program": "dft", "known_error": "On 20 ferromagnetic metals in our tests, given their measured structures and orders, it had the measured easy direction for 15 and the anisotropy constant within a factor of two for 10, but another order can reverse its sign."}, "notes": ["The finest k-mesh has 1,728 points, with 104 empty bands and a smearing of 0.1 eV.", "An element's sites are numbered as they come in the structure.", "The remaining notes are on the crystal's structure and ground state.", "r²SCAN+U can choose the wrong magnetic order, or give one to a crystal that really has none."], "caution": "The crystal's structure or ground state is in some doubt; see the notes after the results.", "values": {"anisotropy_constant_MJ_per_m3": null}, "structure": {"cell": {"a": 4.442, "c": 8.922}, "sites": [["Cr", "2a", 0, 0, 0], ["Rh", "2a", 0, 0, 0.334], ["Ge", "2a", 0, 0, 0.6676], ["O", "4c", 0.1909, 0.1909, 0.8315], ["O", "4c", 0.1959, 0.1959, 0.5052], ["O", "4c", 0.2003, 0.2003, 0.1627]], "relaxed_in": "r²SCAN+U (U = 1 eV on Cr)", "starting_structure": "a calculated one from the Alexandria database"}, "ground_state": {"method": "r²SCAN+U", "program": "dft", "energy_above_hull_meV_per_atom": 31, "magnetic_order": "ferrimagnetic"}, "notes_on_the_results": {"notes": ["None of the figures below is given as a value, since it is an oxide or a halide that comes out as a metal, which is often false and then spoils the anisotropy.", "Spin–orbit coupling is added to the collinear state by second variation. In r²SCAN the spin moments within atomic spheres are Cr 1.87, Rh −0.50, O1 −0.11, O2 −0.13, O3 −0.08 μB. This calculation leaves out the U, so its moments and gap differ from the ground state's. The net spin moment gives μ₀M = 0.13 T. The magnetic atoms are taken to be those of Cr and Rh.", "The easy axis comes out as c. Spins at right angles to it, along a, cost 0.262 meV per magnetic atom more, so K = 0.95 MJ/m³, to within about 0.03 from the k-points and their smearing.", "Orbital moments within atomic spheres, in second variation, with the spins along c and then along a, and positive where parallel to the atom's spin: Cr −0.032 and −0.032; Rh 0.034 and 0.026; O1 0.006 and 0.002; O2 0.004 and 0.002; O3 0.003 and 0.002 μB.", "In the calculated order, spins are opposed in all of the Cr–Rh pairs at 2.98 Å and in all at 3.47 Å. The real crystal's pattern can be another.", "The remaining notes are on the crystal's structure and ground state.", "The crystal comes out as a metal with its U, which suits insulators: a U favours moments, and an order of charges or orbitals that would open a gap can be missed.", "The ground state leaves out spin–orbit coupling, which is strong on Rh, and can change or remove the moments, and with them the order and any gap."]}, "run_times": {"this_property": ["r²SCAN single point with force-theorem magnetic anisotropy, 2 runs (18 atoms, 216 k-points, spin-polarised): 67 s and 3.0 min (1,728-point k-mesh for the non-self-consistent bands) on 16 vCPUs (AMD EPYC).", "pymatgen, Ewald sums of magnetic dipoles: 1 s on 4 vCPUs (AMD EPYC).", "Together these used 65 vCPU-minutes."]}}